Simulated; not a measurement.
{"formula": "K3Na(SeO3)2", "space_group": "P-3m1", "property": "refractive index and optical absorption", "method": {"name": "r²SCAN by independent particles, moved to HSE06's gap, without excitons, local fields, phonons or spin–orbit coupling", "program": "dft", "known_error": "In our tests on 54 crystals with direct gaps over 1.2 eV, it missed the refractive index measured below the gap by 3% on average, while Abbe numbers were about a quarter too high, and absorption near the edge was often only half the measured."}, "notes": ["Local fields, which are strong in a molecule or a molecular ion, would lower the index most along its bonds, and can halve the birefringence.", "Coordinates of k are in the reciprocal axes of the conventional cell.", "The remaining notes are on the crystal's structure and ground state.", "The gap in r²SCAN is typically 20 to 30% too narrow, by our tests."], "structure": {"cell": {"a": 5.908, "c": 6.939}, "sites": [["K", "1a", 0, 0, 0], ["K", "2d", "1/3", "2/3", 0.3527], ["Na", "1b", 0, 0, 0.5], ["Se", "2d", "1/3", "2/3", 0.8188], ["O", "6i", 0.1838, 0.8162, 0.7147]], "relaxed_in": "r²SCAN", "starting_structure": "a calculated one, made by putting other elements into a structure from the Materials Project or the Crystallography Open Database and relaxing it with the learned potential PET-OMat"}, "values": {"refractive_index_at_long_wavelengths": 1.65, "electronic_permittivity": 2.74, "refractive_index_at_589_nm": 1.68, "refractive_index_at_589_nm_by_polarisation": {"across c": 1.72, "along c": 1.6}, "birefringence_at_long_wavelengths": 0.105, "birefringence_at_589_nm": 0.113, "abbe_number": 40, "onset_of_direct_absorption_at_1_per_μm_eV": 5.76, "onset_above_band_gap_eV": 0.2, "onset_of_direct_absorption_at_10_per_μm_eV": 5.85, "direct_absorption_at_589_nm_per_μm": 0, "efficiency_of_an_ideal_solar_cell_0.5_μm_thick_by_direct_absorption_percent": 0.0}, "ground_state": {"method": "r²SCAN", "program": "dft", "energy_above_hull_meV_per_atom": 1, "magnetic_order": "none"}, "notes_on_the_results": {"notes": ["Every transition is moved up by 0.95 eV, which makes the least direct gap 5.76 eV, as in HSE06. The band gap in HSE06 is 5.55 eV, and without phonons nothing is absorbed between the two.", "The transition across r²SCAN's least direct gap, at a point near k = (0.32, 0.32, 0), is weak: its Kane energy 2|p|²/m is 0.98 eV, as a mean over polarisations (1.5 across c and 0.00 along c). That is summed over the 2 transitions within about 0.03 eV of the lowest. The first transition at that point whose mean Kane energy is 1 eV or more lies 1.10 eV higher. But absorption is strong just above that gap, so the transition across the least direct gap doesn't describe the edge.", "The polarisations' onsets lie close together: their spread, from where one reaches 1 per μm to where all do, is 0.02 eV.", "Up to 13 eV, the mean ε₂, smoothed by 0.1 eV, has peaks of 2.7 at 6.3 eV, 2.6 at 8.0 eV, 3.8 at 10.6 eV and 2.6 at 12.5 eV.", "The onsets share the error of HSE06's gap. In our tests on crystals other than halides to which it gave 4 to 6 eV, HSE06 missed 14 measured band gaps by 0.4 eV on average, nearly always too narrow, and 28 edges of absorption by as much, either way.", "The remaining notes are on the crystal's structure and ground state.", "The crystal's relaxation began in space group P-3 with 12 atoms in the primitive cell, and ended within 0.03 Å of the higher symmetry of space group P-3m1."]}, "run_times": {"this_property": ["HSE06 single point with band energies (12 atoms, 24 k-points, bands at 3 k-points): 12 s on 16 vCPUs (AMD EPYC).", "r²SCAN single point with independent-particle optics (12 atoms, 81 k-points, 95 bands, k·p interpolation between the k-points): 39 s on 4 vCPUs (Intel Xeon).", "r²SCAN single point with independent-particle optics (12 atoms, 81 k-points, 1 k-point for the optics, 26 empty bands): 14 s on 4 vCPUs (Intel Xeon).", "Together these used 6.7 vCPU-minutes."]}}